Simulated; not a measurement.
{"formula": "Zn4OF6", "space_group": "P4_2/nmc", "property": "spin–orbit splittings at the band edges", "method": {"name": "r²SCAN with spin–orbit coupling", "program": "dft", "known_error": "In our tests on 11 semiconductors with no atom heavier than tellurium, r²SCAN's split-off energies were typically 5% under the measured ones (in Carrier and Wei, arXiv:cond-mat/0403409), while its gaps are usually too narrow, and its spin splittings have had only one test against measurement (Sakano et al., arXiv:1205.3005)."}, "notes": ["The bands, and so the gap, were made self-consistent with spin–orbit coupling, with no atom moved.", "The crystal has an inversion, which with time reversal keeps every level twofold, so no band's spins are split.", "The remaining notes are on the crystal's structure and ground state.", "The gap of a halide in r²SCAN is typically 25 to 35% too narrow, by our tests."], "caution": "The crystal's structure or ground state is in some doubt; see the notes after the results.", "values": {"r²SCAN_gap_without_the_coupling_eV": 3.56, "r²SCAN_gap_with_the_coupling_eV": 3.56, "valence_top_at": "M", "conduction_bottom_at": "Γ", "valence_spin_splitting_meV": 0, "valence_spin_splitting_coefficient_α_eV_Å": 0, "conduction_spin_splitting_meV": 0, "conduction_spin_splitting_coefficient_α_eV_Å": 0}, "structure": {"origin_choice": 2, "cell": {"a": 6.864, "c": 5.067}, "sites": [["Zn", "8g", 0.25, 0.5067, 0.0523], ["O", "2a", 0.75, 0.25, 0.75], ["F", "4d", 0.25, 0.25, 0.3989], ["F", "8f", 0.5427, 0.4573, 0.25]], "relaxed_in": "r²SCAN", "starting_structure": "a guess, made by putting other elements into another crystal's structure, and relaxing or resizing it with learned potentials"}, "ground_state": {"method": "r²SCAN", "program": "dft", "energy_above_hull_meV_per_atom": 41, "magnetic_order": "none"}, "notes_on_the_results": {"notes": ["Without the coupling, neither edge is a threefold level that lies clear of the other bands, so no split-off energy is given.", "The remaining notes are on the crystal's structure and ground state.", "Learned potentials relaxed some other structures of this formula and put them higher, and DFT didn't calculate them, so one may still be lower."]}, "run_times": {"this_property": ["r²SCAN+SOC single point with band energies (22 atoms, 48 k-points, with a search for the band edges over many further k-points): 14 s on 16 vCPUs (AMD EPYC)."]}}